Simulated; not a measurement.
{"material": "amorphous SiO₂/largely crystalline HfO₂ with an oxide layer of 75% Ho and 25% Ge", "family": "dipole layers between amorphous silica and largely crystalline hafnia", "design": {"dopant": "Ho", "codopant": "Ge", "share": 25}, "added_cations_1e14_per_cm2": {"Ge": 1.81, "Ho": 5.44}, "method": "Learned potentials made this structure. NEP89 quenched the two films, and PET-MAD relaxed them, and then, with every mass set to 25 u, melted the middle of the stack at 5000 K, held it at 3200 K for 4.5 ps, cooled it to 1400 K in 9 ps and then to 100 K, and relaxed it. r²SCAN in our DFT code at 500 eV (PAW, Γ point, dipole correction) then relaxed it for up to 12 steps, towards 0.12 eV/Å. Atoms tagged 0 stayed where the potentials put them, and those tagged 2 moved as one body. The undoped stacks' and crystalline oxides' values were calculated beforehand in our DFT code, with the same PAW files. A threshold shift is the vacuum step of a blank, which is the same stack with a layer of HfO₂, less this stack's. The learned potential is poor for open 4f shells, so it melted Y in place of Ho, and only the DFT relaxation tells the two apart. There Ho is trivalent, with its 4f electrons held in the core, so their levels are left out of the gap.", "check_against_measurements": "This method missed its check: for six elements, differences between mean shifts were 0.32 V off, where 0.25 was allowed and predicting no change gives 0.44. That supports a large change's direction, and not its size. The other quantities are unchecked. No measured shift was compared for Ge. No measured shift was compared for Ho.", "limits": "There is no silicon channel, gate metal or fixed charge, and the layer was put at the interface by hand. The potentials have no explicit long-range electrostatics. PET-MAD's energies favour large dipoles more than r²SCAN's do, so it probably exaggerates differences between layers. The slab's free faces can set its gap. The melt's height is fixed by an assumed volume for each oxide, which the added thickness mostly repeats.", "note": "This is one small glass. Its step scatters from glass to glass by 0.6 to 1.2 V, depending on the layer, so only the mean of many is a prediction. A state's shares are as our DFT code divides it among the atoms, and another division would give other shares.", "caution": "Some of these results are doubtful; see the notes after them.", "zero_of_the_shifts": "The blank only adds HfO₂ to HfO₂, which should shift nothing, yet its vacuum step lies 0.26 ± 0.05 V from that of the stack with no layer, for an unknown cause. So the zero of these shifts is unsure by about that much, and those from the blank were mostly more negative than the measured ones.", "threshold_shift_of_all_cells_V": {"mean": -0.332, "standard_error": 0.077, "cells": 127, "mean_from_the_stack_with_no_layer": -0.067}, "r2SCAN": {"vacuum_step_hafnia_less_silica_eV": -0.878, "slab_gap_eV": 3.962, "highest_filled_state_shares": {"O": 0.96, "Si": 0.0, "Hf": 0.04, "Ho": 0.0, "Ge": 0.0}, "lowest_empty_state_shares": {"O": 0.53, "Si": 0.01, "Hf": 0.38, "Ho": 0.05, "Ge": 0.03}, "threshold_shift_V": -0.74, "largest_force_left_eV_per_angstrom": 0.056, "dopants": {"Ge": {"effective_coordination_number": 3.98, "oxygen_bond_angstrom": 1.76, "share_of_its_oxygens_on_Si": 0.12, "share_of_its_oxygens_on_Hf": 0.5}, "Ho": {"effective_coordination_number": 5.49, "oxygen_bond_angstrom": 2.263, "share_of_its_oxygens_on_Si": 0.22, "share_of_its_oxygens_on_Hf": 0.74}}, "Si_O_Si_bridges": 43, "oxygens_on_one_Si": 10, "O_O_bonds": 0}, "structure_from_the_learned_potentials": {"cell_angstrom": [10.5, 10.5, 29.0], "elements": "O O O O Si O Si O O O O O Si O O Si Si Si O Si Si O O O Si O Si O O Si O O O Si O O O O O Si Si O O Si O O O O O Si Si O O O O O O Si Si O Si O O O Si Si O O Si O O Si O O Hf Hf O O O O O O O O O Hf Hf O Hf O Hf Hf Hf Hf O O Hf O Hf O O O O O O O O Hf Hf O Hf Hf Hf O O O Hf O O O O O O Hf O Hf O O O O O O Hf Hf O O O Hf O O O O Hf Hf O O Ho O O O O O O O Ho Ho Ge Ho O O Ho O O Ho Ge", "tags": "101100001101111010111001000011101101111100010001011101000000111001010010112112121122211212111222212212111212222211222221211211111212212111122212111111111111111111111", "positions_angstrom": [[2.197, 7.384, 10.018], [8.443, 6.073, 7.746], [0.588, 7.89, 17.731], [5.046, 8.659, 12.606], [9.724, 2.888, 8.228], [2.887, 0.908, 7.932], [4.263, 3.494, 6.9], [10.034, 6.24, 5.736], [0.593, 9.294, 10.101], [2.462, 9.338, 11.87], [4.219, 4.968, 6.233], [9.417, 6.51, 10.176], [3.425, 1.824, 9.205], [4.568, 6.67, 10.744], [9.386, 5.473, 12.666], [7.697, 0.242, 5.758], [2.051, 3.656, 11.179], [8.454, 5.959, 6.113], [9.112, 10.358, 13.73], [1.541, 8.395, 11.054], [5.924, 5.004, 13.811], [3.634, 6.554, 8.095], [2.22, 6.694, 5.931], [5.144, 2.036, 20.146], [1.938, 1.7, 6.846], [7.77, 4.581, 5.523], [6.352, 8.117, 6.017], [4.83, 7.526, 5.873], [8.555, 3.021, 12.043], [6.032, 0.706, 10.52], [7.747, 4.484, 9.919], [3.028, 2.708, 6.144], [8.897, 8.798, 8.864], [8.854, 5.41, 9.151], [8.655, 2.882, 7.04], [9.118, 2.141, 9.542], [5.677, 3.801, 12.824], [4.613, 5.142, 14.924], [2.312, 2.316, 10.288], [8.044, 2.963, 10.479], [7.491, 9.409, 8.4], [9.236, 10.458, 5.314], [0.541, 7.594, 7.831], [3.234, 6.076, 14.752], [6.641, 9.567, 5.285], [3.904, 3.24, 8.492], [10.012, 4.357, 8.862], [6.699, 9.966, 9.707], [6.643, 8.289, 7.6], [3.325, 6.296, 9.721], [9.816, 3.888, 12.691], [3.498, 6.712, 13.265], [7.672, 0.173, 7.392], [10.178, 3.363, 14.193], [0.144, 10.117, 7.599], [0.609, 8.67, 5.43], [5.844, 3.1, 6.729], [0.024, 8.908, 8.679], [0.727, 7.261, 6.231], [7.322, 1.73, 5.205], [9.56, 6.786, 11.743], [0.469, 3.807, 11.528], [0.549, 7.49, 12.065], [1.306, 0.767, 5.674], [0.179, 10.134, 5.968], [4.757, 7.111, 12.302], [0.671, 2.4, 7.647], [8.697, 8.042, 12.225], [3.73, 6.478, 6.497], [7.495, 7.1, 5.471], [4.507, 0.924, 10.004], [7.357, 3.101, 6.112], [3.281, 6.983, 16.162], [2.031, 4.802, 17.487], [7.51, 7.225, 23.367], [0.689, 4.416, 16.103], [7.079, 4.677, 14.902], [8.657, 1.976, 23.794], [1.928, 2.604, 15.608], [8.984, 3.727, 21.982], [7.511, 5.164, 19.915], [0.015, 0.644, 17.785], [3.407, 5.472, 23.792], [1.01, 3.723, 21.789], [0.971, 8.975, 23.747], [0.947, 0.41, 19.601], [9.002, 1.791, 18.315], [8.659, 8.974, 23.795], [5.966, 3.857, 19.679], [6.258, 3.728, 21.782], [1.914, 8.606, 16.332], [10.199, 8.717, 13.82], [0.948, 7.271, 19.642], [7.51, 3.726, 23.368], [3.413, 8.979, 23.791], [6.217, 8.977, 23.736], [4.849, 8.978, 22.261], [2.814, 7.139, 19.114], [10.101, 8.976, 22.272], [3.412, 1.976, 23.79], [9.963, 3.43, 17.516], [3.729, 3.726, 21.974], [7.381, 3.515, 18.057], [2.662, 3.464, 12.69], [8.445, 7.045, 18.461], [3.733, 7.226, 21.982], [2.699, 4.899, 10.327], [4.849, 1.978, 22.261], [7.513, 0.224, 23.368], [0.968, 1.977, 23.749], [10.1, 1.977, 22.274], [2.262, 3.724, 23.371], [5.869, 0.252, 19.63], [7.709, 0.649, 19.286], [8.982, 7.229, 21.976], [6.212, 5.476, 23.739], [2.262, 7.226, 23.372], [6.259, 7.224, 21.78], [1.012, 7.228, 21.788], [4.814, 5.468, 20.042], [3.732, 0.228, 21.974], [0.175, 9.06, 20.112], [2.695, 0.767, 18.867], [2.267, 0.225, 23.373], [10.475, 9.39, 15.816], [3.69, 5.69, 18.101], [3.926, 1.398, 13.816], [10.154, 1.884, 20.065], [8.16, 1.219, 16.407], [0.965, 5.48, 23.74], [5.294, 8.924, 20.078], [8.655, 5.478, 23.791], [4.846, 5.475, 22.263], [9.205, 7.884, 16.751], [6.216, 1.978, 23.735], [5.409, 2.496, 15.831], [10.382, 5.582, 19.931], [6.093, 4.162, 16.581], [6.224, 10.323, 14.861], [8.985, 0.226, 21.982], [1.011, 0.225, 21.792], [6.26, 0.225, 21.782], [9.025, 5.111, 18.549], [10.096, 5.479, 22.267], [9.76, 5.815, 16.656], [1.804, 5.374, 14.742], [7.122, 9.141, 13.219], [5.517, 0.379, 17.6], [7.552, 9.022, 17.065], [4.56, 3.703, 18.039], [8.828, 7.708, 14.786], [6.29, 0.435, 12.102], [1.702, 8.359, 14.4], [6.676, 2.169, 10.281], [10.186, 1.095, 15.25], [6.48, 7.118, 19.479], [6.853, 0.001, 16.488], [3.628, 1.599, 17.07], [3.02, 10.162, 16.061], [5.67, 5.989, 17.569], [3.347, 9.783, 13.697], [6.084, 6.414, 13.001], [1.325, 0.804, 13.716], [6.022, 1.94, 13.775], [2.364, 2.207, 13.891]]}, "structure_after_r2SCAN": {"cell_angstrom": [10.5, 10.5, 29.0], "elements": "O O O O Si O Si O O O O O Si O O Si Si Si O Si Si O O O Si O Si O O Si O O O Si O O O O O Si Si O O Si O O O O O Si Si O O O O O O Si Si O Si O O O Si Si O O Si O O Si O O Hf Hf O O O O O O O O O Hf Hf O Hf O Hf Hf Hf Hf O O Hf O Hf O O O O O O O O Hf Hf O Hf Hf Hf O O O Hf O O O O O O Hf O Hf O O O O O O Hf Hf O O O Hf O O O O Hf Hf O O Ho O O O O O O O Ho Ho Ge Ho O O Ho O O Ho Ge", "tags": "101100001101111010111001000011101101111100010001011101000000111001010010112112121122211212111222212212111212222211222221211211111212212111122212111111111111111111111", "positions_angstrom": [[2.262, 7.445, 9.989], [8.443, 6.073, 7.746], [0.673, 8.067, 17.522], [5.187, 8.74, 12.492], [9.724, 2.888, 8.228], [2.887, 0.908, 7.932], [4.263, 3.494, 6.9], [10.034, 6.24, 5.736], [0.609, 9.321, 10.085], [2.538, 9.455, 11.775], [4.219, 4.968, 6.233], [9.5, 6.538, 10.139], [3.417, 1.833, 9.203], [4.66, 6.737, 10.61], [9.434, 5.572, 12.622], [7.697, 0.242, 5.758], [2.056, 3.714, 11.123], [8.454, 5.959, 6.113], [9.221, 10.562, 13.56], [1.622, 8.465, 11.01], [5.95, 5.022, 13.547], [3.634, 6.554, 8.095], [2.22, 6.694, 5.931], [5.306, 2.306, 19.903], [1.938, 1.7, 6.846], [7.77, 4.581, 5.523], [6.352, 8.117, 6.017], [4.83, 7.526, 5.873], [8.547, 3.1, 12.026], [6.049, 0.755, 10.476], [7.76, 4.533, 9.913], [3.028, 2.708, 6.144], [8.896, 8.802, 8.869], [8.882, 5.437, 9.149], [8.655, 2.882, 7.04], [9.127, 2.16, 9.552], [5.622, 3.827, 12.579], [4.688, 5.233, 14.703], [2.302, 2.346, 10.269], [8.043, 3.007, 10.456], [7.491, 9.409, 8.4], [9.236, 10.458, 5.314], [0.541, 7.594, 7.831], [3.324, 6.196, 14.541], [6.641, 9.567, 5.285], [3.904, 3.24, 8.492], [10.012, 4.357, 8.862], [6.692, 9.983, 9.694], [6.643, 8.289, 7.6], [3.359, 6.332, 9.694], [9.831, 3.978, 12.634], [3.585, 6.834, 13.065], [7.672, 0.173, 7.392], [10.226, 3.456, 14.123], [0.144, 10.117, 7.599], [0.609, 8.67, 5.43], [5.844, 3.1, 6.729], [0.024, 8.908, 8.679], [0.727, 7.261, 6.231], [7.322, 1.73, 5.205], [9.641, 6.877, 11.695], [0.474, 3.866, 11.47], [0.645, 7.551, 12.027], [1.306, 0.767, 5.674], [0.179, 10.134, 5.968], [4.878, 7.207, 12.146], [0.671, 2.4, 7.647], [8.808, 8.184, 12.081], [3.73, 6.478, 6.497], [7.495, 7.1, 5.471], [4.509, 0.948, 10.0], [7.357, 3.101, 6.112], [3.443, 7.129, 15.918], [2.137, 5.064, 17.282], [7.69, 7.504, 23.116], [0.784, 4.597, 15.939], [7.137, 4.61, 14.579], [8.838, 2.254, 23.544], [2.052, 2.765, 15.479], [9.164, 4.005, 21.731], [7.632, 5.419, 19.686], [0.159, 0.898, 17.538], [3.588, 5.75, 23.542], [1.191, 4.001, 21.538], [1.152, 9.253, 23.497], [1.108, 0.675, 19.361], [9.131, 2.016, 18.114], [8.84, 9.252, 23.544], [6.088, 4.122, 19.435], [6.439, 4.006, 21.531], [2.057, 8.745, 16.168], [10.32, 8.939, 13.661], [1.141, 7.524, 19.414], [7.691, 4.004, 23.118], [3.594, 9.257, 23.54], [6.398, 9.255, 23.485], [5.03, 9.256, 22.011], [2.98, 7.461, 18.759], [10.282, 9.254, 22.022], [3.593, 2.254, 23.54], [10.088, 3.676, 17.374], [3.91, 4.004, 21.723], [7.502, 3.713, 17.85], [2.699, 3.568, 12.613], [8.583, 7.278, 18.286], [3.914, 7.504, 21.731], [2.713, 4.951, 10.286], [5.03, 2.256, 22.01], [7.694, 0.502, 23.117], [1.149, 2.255, 23.499], [10.281, 2.255, 22.023], [2.443, 4.002, 23.121], [6.004, 0.504, 19.413], [7.845, 0.842, 19.037], [9.163, 7.507, 21.726], [6.393, 5.755, 23.488], [2.443, 7.504, 23.122], [6.44, 7.502, 21.529], [1.192, 7.507, 21.537], [4.951, 5.752, 19.78], [3.913, 0.507, 21.724], [0.371, 9.32, 19.854], [2.865, 1.021, 18.671], [2.448, 0.503, 23.122], [10.6, 9.564, 15.638], [3.835, 5.928, 17.83], [4.058, 1.51, 13.719], [10.287, 2.13, 19.827], [8.275, 1.405, 16.206], [1.146, 5.758, 23.489], [5.446, 9.173, 19.841], [8.836, 5.757, 23.54], [5.027, 5.753, 22.013], [9.306, 8.082, 16.562], [6.397, 2.257, 23.484], [5.54, 2.617, 15.681], [10.547, 5.856, 19.705], [6.222, 4.319, 16.361], [6.346, 10.461, 14.711], [9.166, 0.504, 21.731], [1.192, 0.503, 21.542], [6.441, 0.503, 21.531], [9.16, 5.351, 18.369], [10.277, 5.757, 22.016], [9.842, 6.02, 16.428], [1.875, 5.542, 14.546], [7.256, 9.277, 13.116], [5.618, 0.577, 17.401], [7.647, 9.213, 16.938], [4.672, 3.939, 17.779], [8.867, 7.982, 14.6], [6.349, 0.532, 12.05], [1.835, 8.523, 14.249], [6.683, 2.215, 10.195], [10.303, 1.252, 15.114], [6.605, 7.371, 19.222], [6.97, 0.187, 16.328], [3.757, 1.77, 16.847], [3.16, 10.299, 15.908], [5.844, 6.181, 17.313], [3.503, 9.901, 13.563], [6.183, 6.444, 12.793], [1.456, 0.897, 13.623], [6.17, 2.08, 13.662], [2.49, 2.299, 13.793]]}, "notes_on_the_results": {"known_limit": "Where our DFT code holds a lanthanide's 4f shell in the core, it uses pslibrary's PAW files with an added f projector. That projector was set by agreement with VASP, so a repeat in VASP isn't wholly independent. "}, "run_times": ["melt and quench of 2 cells with the learned potential PET-MAD, 64 runs (165 atoms): 2,125 to 6,753 s each on 4 vCPUs (AMD EPYC, Intel Xeon).", "r²SCAN relaxation in our DFT code, 128 runs (165 atoms): 125 to 867 s each on 16 vCPUs (AMD EPYC, Intel Xeon).", "HSE06 single point in our DFT code, 4 runs (165 atoms): 452 to 1,089 s each on 16 vCPUs (AMD EPYC, Intel Xeon)."]}